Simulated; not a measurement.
{"formula": "Hg3AsS4Cl", "space_group": "P6_3mc", "property": "a U for most anions' p and metals' d shells, and the gap", "method": {"name": "ACBN0, starting from the crystal as relaxed in r²SCAN", "program": "Octopus 16.4; Quantum ESPRESSO 7.5", "run_in": "PBEsol+U by ACBN0", "as_run": ["Octopus calculated a U, less its J, for each shell below, from its own orbitals and occupations by ACBN0, self-consistently in PBEsol, without spin or spin–orbit coupling and with no atom moved."], "by_quantity": ["band gap: PBEsol with ACBN0's U's"], "in_general": "ACBN0 gives most anions' p shells and most metals' filled or filling d shells a U, from their Hartree–Fock energy, self-consistently in PBEsol without spin–orbit coupling. Its orbitals aren't orthogonalised, which can change gaps by 1 eV. A magnet starts from its ground state's order, and its orbitals' states aren't searched. On 67 crystals, four magnetic, our tests missed measured gaps by 0.5 eV on average, and by up to 2.4. Octopus calculates the U's and the bands, and Quantum ESPRESSO checks the gap with the same U's. Our own scripts read the gaps from them."}, "notes": ["Octopus calculated a U, less its J, for each shell below, from its own orbitals and occupations by ACBN0, self-consistently in PBEsol, without spin or spin–orbit coupling and with no atom moved.", "The band edges were sought on the k-mesh, and at the ground state's own edges and nearest valleys."], "structure": {"cell": {"a": 7.511, "c": 9.263}, "sites": [["Hg", "6c", 0.4967, 0.5033, 0], ["As", "2a", 0, 0, 0.0166], ["S", "2b", "1/3", "2/3", 0.1349], ["S", "6c", 0.1487, 0.8513, 0.3853], ["Cl", "2b", "1/3", "2/3", 0.7115]], "relaxed_in": "r²SCAN", "starting_structure": "a measured one from the Crystallography Open Database"}, "values": {"band_gap_by_ACBN0_in_eV": 1.7, "mean_U_of_the_most_electronegative_anion's_p_shell_by_ACBN0_in_eV": 0.8}, "notes_on_the_results": {"notes": ["Hubbard U: Hg 5d 8.94, As 4p 0.15, Cl 3p 0.81, S1 3p 2.04 and S2 3p 2.32 eV. No other shell gets one. A state counts towards a U by its share on that shell, so the U is smaller, often by half, where the shell's band mixes with another.", "Band gap: those U's give 1.70 eV (Quantum ESPRESSO, which checks it, gives 1.71 eV). It is indirect, and the least direct one is 2.04 eV. In plain PBEsol, on the same structure, the gap is 1.35 eV."]}, "run_times": {"this_calculation": ["Octopus, PBEsol ACBN0 self-consistent DFT+U ground state with a second run without U (18 atoms, 2×2×2 k-mesh, 44×44×56 real-space grid): 88 min on 16 vCPUs (AMD EPYC)."]}}